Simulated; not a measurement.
{"formula": "Co5RhGa6", "space_group": "Cmmm", "property": "plasma frequency and Fermi velocity", "method": {"name": "r²SCAN", "program": "The DFT code and BoltzTraP2 26.3.1", "known_error": "In our tests on 28 metals, its plasma frequencies missed the measured ones by 13% in the median and were mostly too high, most of all in the magnets Fe and FeSn, at 1.7 and 2.6 times the measured."}, "notes": ["BoltzTraP2 interpolated the bands from 240 irreducible k-points. The sums over the Fermi surface are at 300 K, without spin–orbit coupling. The plasma frequency is Drude's, unscreened. All electrons are taken to have one mean free path λ, which isn't calculated. Correlations that make electrons heavier are left out.", "These are the figures of the magnetic order that is given, and can change much with that order.", "The remaining notes are on the crystal's structure and ground state.", "r²SCAN puts the magnetic metals Cr, Fe and Co too low in energy beside many of their compounds, so one that has been made can seem unstable, most of all where that element is among its competing phases.", "r²SCAN can give a metal moments that are too large, or that the real one lacks, and can choose the wrong order."], "structure": {"cell": {"a": 4.11, "b": 12.326, "c": 5.699}, "sites": [["Co", "2a", 0, 0, 0], ["Co", "4i", 0, 0.3332, 0], ["Co", "4j", 0, 0.3337, 0.5], ["Rh", "2d", 0, 0, 0.5], ["Ga", "4l", 0, 0.5, 0.2403], ["Ga", "8n", 0, 0.1698, 0.2458]], "relaxed_in": "r²SCAN", "starting_structure": "a calculated one from the Alexandria database"}, "values": {"plasma_frequency_eV": 4.25, "rms_fermi_velocity_1e5_m_per_s": 5.43, "resistivity_times_mean_free_path_1e-16_ohm_m2": 15.8, "lowest_plasma_frequency_eV": 3.28, "highest_plasma_frequency_eV": 4.84, "resistivity_times_mean_free_path_along_best_axis_1e-16_ohm_m2": 11.7, "resistivity_times_mean_free_path_along_worst_axis_1e-16_ohm_m2": 29.0, "spin_polarisation_of_current_percent": 10}, "ground_state": {"method": "r²SCAN", "program": "dft", "energy_above_hull_meV_per_atom": 10, "magnetic_order": "ferrimagnetic"}, "notes_on_the_results": {"notes": ["The plasma frequency is 4.84 eV along a, 4.46 along b and 3.28 along c, with a root mean square of 4.25.", "The resistivity times λ is 11.7 × 10⁻¹⁶ Ω m² along a, 14.4 along b and 29.0 along c, with a harmonic mean of 15.8.", "The mean plasma frequency is 3.14 eV for the majority spin and 2.86 eV for the minority spin, which add in squares. In these sums the two spins have 0.14 and 0.14 states per eV and atom, with root-mean-square velocities of 5.77 and 5.10 × 10⁵ m/s. With one relaxation time, the current's spin polarisation is 10%, in favour of the majority spin."]}, "run_times": {"this_property": ["r²SCAN single point with band energies, 3 runs (12 atoms, 576 k-points, spin-polarised): from 22 s (bands at 99 k-points) to 36 s (bands at 320 k-points) on 16 vCPUs (AMD EPYC), summing to 89 s.", "BoltzTraP2, band interpolation and Boltzmann transport, 2 runs (12 atoms, 12 bands): 19 s (99 irreducible k-points) and 22 s (240 irreducible k-points) on 4 vCPUs (AMD EPYC).", "Together these used 26 vCPU-minutes."]}}